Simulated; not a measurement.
{"formula": "MgNbRuIr", "space_group": "F-43m", "property": "electron–phonon coupling and superconductivity", "method": {"name": "An attempt at harmonic phonons and their coupling to the electrons by linear response in r²SCAN, without spin–orbit coupling, and then at the isotropic Eliashberg equations, with an assumed μ* of 0.13, the conventional value (arXiv:cond-mat/9604124), which we take at the phonons' root mean square energy", "program": "dft"}, "notes": ["The DFT code relaxed the crystal again in r²SCAN, where its volume is the same. Linear response gave its harmonic phonons and their coupling to the electrons, on a mesh that stands for a supercell 13 Å wide. The electrons' smearing of 0.4 eV, with which the phonons were calculated, can hide a weak charge-density wave. For the sums over the Fermi surface, the phonons and their coupling were interpolated onto a much denser mesh.", "Spin–orbit coupling is left out, which may matter with Ir."], "caution": "Some of these results are doubtful; see the notes after them.", "structure": {"cell": {"a": 6.244}, "sites": [["Mg", "4a", 0, 0, 0], ["Nb", "4b", 0.5, 0.5, 0.5], ["Ru", "4c", 0.25, 0.25, 0.25], ["Ir", "4d", 0.75, 0.75, 0.75]], "relaxed_in": "r²SCAN", "starting_structure": "a calculated one from the Open Quantum Materials Database"}, "values": {"electron_phonon_coupling_lambda": null, "superconducting_temperature_K": null}, "ground_state": {"method": "r²SCAN", "program": "dft", "energy_above_hull_meV_per_atom": 0, "magnetic_order": "none"}, "notes_on_the_results": {"notes": ["No value is given. It is a semimetal or a poor metal, with a plasma energy of 1.0 eV in r²SCAN, whose few carriers depend too much on the functional and the mesh.", "The run's numbers follow all the same. They may be far off.", "Coupling: λ = 0.01, with 0.02 states per eV per atom at r²SCAN's Fermi level. The phonons that couple have a logarithmic mean of 20.9 meV and a root mean square of 23.7 meV, so λ⟨ω²⟩ = 8 meV². That product goes inversely as the mass of the atoms that move, so it weighs light atoms most, and compares the strength of scattering only between crystals of like masses. The highest phonon is 45.5 meV.", "Phonons under 22.9 meV give half of λ. By wavevector, the 2% of the zone that couples most strongly gives half. The three lowest of the 12 branches give 19%. By the atoms that move, Mg gives 0.00, Nb gives 0.00, Ru gives 0.00 and Ir gives 0.00.", "Transition: the isotropic Eliashberg equations give none down to 0.1 K with an assumed repulsion of μ* = 0.13, or even 0.10.", "The coupling makes the electrons 1 + λ = 1.01 times as heavy, and with that their heat capacity over the temperature is γ = 0.19 mJ/(mol K²) per formula unit. The bands alone give a plasma energy of E = 1.0 eV and a Fermi speed of v = 0.57 × 10⁶ m/s, in the mean over directions. With no isotropic transition, no gap, penetration depth or coherence length is given.", "With an eighth of the points on the mesh for the Fermi surface, λ comes out 4% higher. The full mesh's density of states is within 3% of the converged one. The phonons' own mesh wasn't refined. The phonons were calculated directly at none of the wavevectors that would double the primitive cell, so an instability there could be missed.", "The remaining notes are on the crystal's structure and ground state.", "Spin–orbit coupling takes the ground state's density of states at the Fermi level from 0.03 to 0.00 per eV per atom."], "on_the_method": {"known_error": "In our tests on 39 superconductors it gave 0.3 to 5.5 times the measured transition temperature, and typically 1.3 times, on 20 its λ was typically 1.5 times the value inferred from experiment, and a few metals that hardly superconduct, or don't, got transitions of up to 12 K. Those runs had passed the checks that this one failed."}}, "run_times": {"this_property": ["r²SCAN single point (4 atoms, 5×5×5 k-mesh): 4 s on 4 vCPUs (Intel Xeon).", "r²SCAN relaxation, 3 runs (4 atoms, 2 steps): from 5 s (7×7×7 k-mesh) to 9 s (15×15×15 k-mesh) on 4 vCPUs (Intel Xeon), summing to 20 s.", "r²SCAN DFPT electron–phonon coupling with its ground state, Boltzmann resistivity and Eliashberg equations (4 atoms, 9×9×9 k-mesh, 3×3×3 q-mesh, 22×22×22 fine k- and q-mesh): 9.1 min on 32 vCPUs (Intel Xeon).", "Together these used 4.9 vCPU-hours."]}}